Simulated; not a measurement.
{"formula": "SrZnF4", "space_group": "I4_1/a", "property": "quasiparticle band gap", "method": {"name": "G₀W₀ from r²SCAN, without phonons or spin–orbit coupling, but for the values that name the coupling", "program": "dft", "known_error": "In our tests on 11 crystals to which it gave over 7 eV, G₀W₀ from r²SCAN missed the measured band gap by 0.45 eV on average and by up to 0.9, and was too wide in all five oxides and too narrow in three of four fluorides."}, "notes": ["For the gap with spin–orbit coupling, each band edge is moved as the coupling moves it in r²SCAN.", "Excitons absorb light below this gap: in our calculations on halides by 0.1 eV in a network with a narrow gap, as in PbI₂, and by 0.5 to 2.3 eV where the gap is wide or the complexes are separate, as in NaCl, LiF and Cs₂TiBr₆.", "The DFT code gives the quasiparticle levels, and our own scripts extrapolate them in plane waves and k-points and interpolate them onto a denser mesh of k-points.", "Coordinates of k are in the reciprocal axes of the conventional cell."], "caution": "Some of these results are doubtful; see the notes after them.", "values": {"band_gap_eV": 9.8, "gap_type": "direct, or nearly so", "valence_top_at": "Γ", "conduction_bottom_at": "Γ", "least_direct_gap_eV": 9.8, "numerical_error_eV": 0.14, "quasiparticle_weight_at_valence_top": 0.81, "quasiparticle_weight_at_conduction_bottom": 0.88, "gap_between_the_same_states_in_r²SCAN_eV": 5.91, "gap_between_the_same_states_with_bare_exchange_eV": 18.4, "band_gap_with_spin_orbit_eV": 9.79, "least_direct_gap_with_spin_orbit_eV": 9.79}, "structure": {"origin_choice": 2, "cell": {"a": 5.445, "c": 11.635}, "sites": [["Sr", "4a", 0, 0.25, 0.125], ["Zn", "4b", 0, 0.25, 0.625], ["F", "16f", 0.1638, -0.0036, 0.7103]], "relaxed_in": "r²SCAN", "starting_structure": "a measured one from the Crystallography Open Database"}, "ground_state": {"method": "r²SCAN", "program": "dft", "energy_above_hull_meV_per_atom": 17, "band_gap_eV": 5.91, "magnetic_order": "none"}, "notes_on_the_results": {"notes": ["Other k-points, in another valley or along a flat band, lie so near an edge in energy that whether the gap is direct is too close to tell. Taken at face value, the valence band is 0.01 eV lower at a point near k = (0.17, 0.17, 0) than at Γ.", "On 64 k-points, with the screening and the empty bands cut off at 100 eV, G₀W₀'s gap is an unconverged 9.43 eV. Extrapolating the mesh, from 27 and 64 points, changes that by −0.01 eV. Extrapolating the basis, by runs with harder PAW files and cutoffs of up to 260 eV on a coarser mesh, and by a remainder that is fitted to higher cutoffs in small cells, changes it by +0.37 eV. The numerical error is about ±0.14 eV, mostly from the basis.", "Leaving out phonons usually makes so wide a gap wider than the real one, but G₀W₀ itself can fall short here, and the two errors then partly cancel: against measured gaps with the phonons' narrowing removed, G₀W₀ from r²SCAN was 0.3 eV too narrow in MgO and 0.9 in LiF.", "Spin–orbit coupling changes r²SCAN's gap by under 0.02 eV."]}, "run_times": {"this_property": ["G₀W₀@r²SCAN quasiparticle energies with their ground state, 4 runs (12 atoms): from 9 s (4 k-points, 442 bands, 100 eV screening cutoff) to 28 s (4 k-points, 888 bands, 165 eV screening cutoff) on 4 vCPUs (AMD EPYC), summing to 74 s.", "G₀W₀@r²SCAN quasiparticle energies with their ground state, 2 runs (12 atoms): 18 s (4×4×4 k-mesh, 442 bands, 100 eV screening cutoff) and 27 s (4 k-points, 1,700 bands, 260 eV screening cutoff) on 16 vCPUs (AMD EPYC).", "r²SCAN single point with band energies (12 atoms, 75 k-points, bands at 12 k-points): 9 s on 4 vCPUs (AMD EPYC).", "r²SCAN+SOC single point with band energies (12 atoms, 75 k-points, with a search for the band edges over many further k-points): 11 s on 16 vCPUs (AMD EPYC).", "Together these used 20 vCPU-minutes."]}}